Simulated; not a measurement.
{"formula": "CsLuCdTe3", "space_group": "Cmcm", "property": "Bader charges", "method": {"name": "r²SCAN+rVV10, with Bader's analysis of the density", "program": "our DFT code", "known_error": "In our tests on over 100 crystals, our DFT code's and VASP's mean charges of an element differed by 0.01 e in the median, and by about 0.3 e at most, in perchlorates, where our DFT code's match a calculation with all the electrons."}, "notes": ["Sites are numbered by element in the order of the structure's list, and are given only where an element's atoms differ by 0.05 e or more.", "A Bader charge is not an oxidation state: in a salt it's usually smaller, and in an alloy it also counts how the atoms share the space.", "Our own script averages the atoms' charges, and gives any maximum of the density on a bond between two like atoms of a non-metal or metalloid to those atoms.", "The values leave out spin–orbit coupling.", "The remaining notes are on the crystal's structure and ground state.", "The gap in r²SCAN+rVV10 is typically 20 to 30% too narrow, by our tests.", "With spin–orbit coupling a gap in r²SCAN+rVV10 is usually too narrow, so it needn't be nearer the real one than the gap without."], "structure": {"cell": {"a": 4.438, "b": 16.738, "c": 11.662}, "sites": [["Cs", "4c", 0, 0.2507, 0.25], ["Lu", "4a", 0, 0, 0], ["Cd", "4c", 0, 0.5422, 0.25], ["Te", "4c", 0, 0.9365, 0.25], ["Te", "8f", 0, 0.3771, 0.5419]], "relaxed_in": "r²SCAN+rVV10", "starting_structure": "a measured one from the Crystallography Open Database"}, "values": {"mean_charges_e": {"Cs": 0.78, "Lu": 1.83, "Cd": 0.48, "Te": -1.03}, "charges_of_unlike_sites_e": {"Te1": -0.98, "Te2": -1.06}, "mean_basin_volumes_Å3": {"Cs": 39.1, "Lu": 16.2, "Cd": 21.8, "Te": 46.5}}, "ground_state": {"method": "r²SCAN+rVV10", "program": "our DFT code", "energy_above_hull_meV_per_atom": 0, "magnetic_order": "none"}, "run_times": {"this_property": ["Our DFT code, r²SCAN+rVV10 single point with Bader charges (12 atoms, 120 k-points): 49 s on 4 vCPUs (AMD EPYC)."]}}